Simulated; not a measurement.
{"formula": "NbRu", "space_group": "P4/mmm", "property": "core-level shift in X-ray photoemission", "of": {"line": "Nb 3d", "reference": "niobium, in space group 229"}, "method": {"name": "r²SCAN without spin–orbit coupling, with a core electron lifted to the Fermi level on one atom in a supercell of 32 atoms, and the valence electrons relaxed (ΔSCF). Our own script subtracts the reference crystal's result", "program": "VASP 6.6.1", "known_error": "In our tests on 43 lines of metals it missed the measured shifts by 0.3 eV on average, and Pd's and Pt's in intermetallics were about 0.6 too high."}, "notes": ["A positive shift is a higher binding energy than the reference's. The initial-state part is from the level's depth in the ground state, and the screening part is positive where the hole is screened less well than in the reference. Satellites, vibrations and surfaces are left out.", "The level's depth is from the crystal's own cell, and the screening part from two runs of the supercell with the same settings, with the hole and without. There the hole's atom is a species of its own, and the others may have softer PAW files.", "The reference was calculated at its measured structure.", "The remaining notes are on the crystal's structure and ground state.", "A real form can lie above another if it is made at high pressure or temperature. DFT can also misrank two forms, as r²SCAN puts rutile above anatase, and hcp Co above bcc."], "caution": "The crystal's structure or ground state is in some doubt; see the notes after the results.", "values": {"binding_energy_from_the_fermi_level_eV": 203.6, "binding_energy_shift_eV": 1.3, "initial_state_part_eV": 1.4, "screening_part_eV": -0.1, "counted_from": "the Fermi level", "reference_counted_from": "the Fermi level"}, "structure": {"cell": {"a": 3.051, "c": 3.39}, "sites": [["Nb", "1a", 0, 0, 0], ["Ru", "1d", 0.5, 0.5, 0.5]], "relaxed_in": "r²SCAN", "starting_structure": "a calculated one from the Materials Project"}, "ground_state": {"method": "r²SCAN", "program": "our DFT code", "energy_above_hull_meV_per_atom": 80, "magnetic_order": "none"}, "notes_on_the_results": {"notes": ["The remaining notes are on the crystal's structure and ground state.", "The crystal lies 80 meV per atom above another structure of this formula, one built by analogy with a form of Nb₅VRu₆, in space group Immm."]}, "run_times": {"this_property": ["VASP, r²SCAN ground state with its core levels, 2 runs: 19 s (1 atom, 23×23×23 k-mesh) and 46 s (2 atoms, 6,656 k-points) on 16 vCPUs.", "VASP, r²SCAN ΔSCF core-level binding energy from a ground state and a core-hole run, 2 runs: 7.2 min (27 atoms, 4×4×4 k-mesh) and 10 min (32 atoms, 75 k-points) on 16 vCPUs (AMD EPYC).", "Together these used 4.9 vCPU-hours.", "Its runs, timed or not, include those on its reference."]}}